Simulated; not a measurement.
{"formula": "MnGa2O4", "space_group": "I-4", "property": "magnetic ordering temperature, exchange couplings and magnons", "method": {"name": "r²SCAN+U (U = 1.7 eV on Mn) fit to collinear orders' energies, with a classical Monte Carlo", "program": "The DFT code and UppASD 6.0.2", "known_error": "On oxides and fluorides with a U it was mostly too low, and came within a quarter of the measured ordering temperature for 7 of 9 in our first test but only 1 of 11 in a second, where it gave 0.1 to 2 times the measured one, and it was far too high for a ferromagnetic iodide."}, "notes": ["These values belong to the calculated collinear order, which may well not be the real one, and another order would have others.", "The couplings are from the energies of collinear orders, with the relaxed crystal held. 18 runs were made, in cells of up to 28 atoms. The k-meshes have 30 to 75 points.", "The model leaves out anisotropy, which can hold a collinear order against a small gain.", "The Curie–Weiss temperature is much rougher than an ordering temperature, and can have the wrong sign where couplings compete.", "A coupling's neighbours are the number of such pairs that an atom of its first site has, on average.", "With the same couplings, quantum spins S would have mean-field and Curie–Weiss temperatures (S + 1)/S times as large as these classical ones.", "With a U the couplings and magnons may still be too strong. Classical spins order too low, which can hide that in the temperature.", "The remaining notes are on the crystal's structure and ground state.", "In our tests on oxides of divalent Mn or Ni, the gap in r²SCAN with a U was mostly too narrow, by up to 1.8 eV.", "r²SCAN+U can choose the wrong magnetic order, or give one to a crystal that really has none."], "caution": "Some of these results are doubtful; see the notes after them.", "values": {"neel_temperature_K": null, "mean_field_temperature_K": null, "curie_weiss_temperature_K": -14, "model_keeps_the_order": false, "magnon_bandwidth_meV": null, "mean_spins_with_what_they_induce_μB": {"Mn": 5.0}, "chief_couplings": [{"pair": "Mn–Mn", "distance_Å": 4.75, "neighbours": 4, "spins": "half opposed", "J_meV": -0.39}, {"pair": "Mn–Mn", "distance_Å": 5.38, "neighbours": 8, "spins": "half opposed", "J_meV": -0.13}, {"pair": "Mn–Mn", "distance_Å": 6.72, "neighbours": 4, "spins": "opposed", "J_meV": -0.22}, {"pair": "Mn–Mn", "distance_Å": 8.61, "neighbours": 16, "spins": "half opposed", "J_meV": 0.0}]}, "measured": ["Measured on MnGa2O4 (cubic, Fd-3m): Curie-Weiss temperature -154 K.", "Measured on MnGa2O4 (spinel, Fd-3m): Curie-Weiss temperature -128 K (by extrapolation, magnetic susceptibility)."], "structure": {"cell": {"a": 4.754, "c": 8.41}, "sites": [["Mn", "2a", 0, 0, 0], ["Ga", "2b", 0, 0, 0.5], ["Ga", "2c", 0, 0.5, 0.25], ["O", "8g", 0.1971, 0.2638, 0.3826]], "relaxed_in": "r²SCAN+U (U = 1.7 eV on Mn)", "starting_structure": "a calculated one from the Open Quantum Materials Database"}, "ground_state": {"method": "r²SCAN+U", "program": "dft", "energy_above_hull_meV_per_atom": 113, "magnetic_order": "antiferromagnetic"}, "notes_on_the_results": {"notes": ["They are fitted to E = −Σ J e·e over pairs of unit vectors, so a positive J favours parallel spins. There are 6 couplings, out to 8.6 Å, which take in those of longer bonds. Of the couplings, 1 is too small to tell from none, and taken as none. The fit misses the energies by 0.00 meV per spin, where those energies span 2.2 meV per spin.", "All of one atom's couplings add up to: Mn +0.89 meV. In such a sum each counts as positive where it favours this order. In the model, parallel spins lie 2.2 meV per spin above this order, with the structure held.", "Cooled in UppASD, the model ends in a spiral or canted state, 0.04 meV per spin below this order. That gain is 7.8% of the cooled state's energy. In that state the Mn–Mn pairs at 5.38 Å that are parallel in this order have a mean cosine of −0.14, and the Mn–Mn pairs at 5.38 Å that are opposed in this order have a mean cosine of −0.19.", "In a classical Monte Carlo (UppASD) the cooled state orders at 1.3 K, against 3.7 K in mean field. Since that state isn't the collinear order that was calculated, neither of its temperatures is given as a value.", "The remaining notes are on the crystal's structure and ground state.", "The crystal lies 113 meV per atom above another structure of this formula, one built by analogy with a form of CoGa₂O₄, in space group Fd-3m."]}, "run_times": {"this_property": ["r²SCAN+U single point, 10 runs (spin-polarised): from 7 s (14 atoms, 60 k-points) to 29 s (28 atoms, 36 k-points) on 16 vCPUs, summing to 2.9 min.", "r²SCAN+U single point, 8 runs (spin-polarised): from 18 s (14 atoms, 75 k-points) to 41 s (28 atoms, 32 k-points) on 4 vCPUs (Intel Xeon), summing to 4.1 min.", "UppASD, classical Heisenberg Monte Carlo temperature scan with the model's ground state (2 spins and 32 couplings per cell, supercells of some thousands of spins): 34 s on 16 vCPUs (Intel Xeon).", "Together these used 71 vCPU-minutes."]}}